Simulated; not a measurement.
{"material": "amorphous SiO₂/largely crystalline HfO₂ with an oxide layer of 75% Ti and 25% Mo", "family": "dipole layers between amorphous silica and largely crystalline hafnia", "design": {"dopant": "Ti", "codopant": "Mo", "share": 25}, "added_cations_1e14_per_cm2": {"Mo": 1.81, "Ti": 5.44}, "method": "Learned potentials made this structure. NEP89 quenched the two films, and PET-MAD relaxed them, and then, with every mass set to 25 u, melted the middle of the stack at 5000 K, held it at 3200 K for 4.5 ps, cooled it to 1400 K in 9 ps and then to 100 K, and relaxed it. r²SCAN at 500 eV (PAW, Γ point, dipole correction) then relaxed it for up to 12 steps, towards 0.12 eV/Å. Atoms tagged 0 stayed where the potentials put them, and those tagged 2 moved as one body. The undoped stacks' and crystalline oxides' values were calculated beforehand in the DFT code, with the same PAW files. A threshold shift is the vacuum step of a blank, which is the same stack with a layer of HfO₂, less this stack's.", "check_against_measurements": "This method missed its check: for six elements, differences between mean shifts were 0.32 V off, where 0.25 was allowed and predicting no change gives 0.44. That supports a large change's direction, and not its size. The other quantities are unchecked. No measured shift was compared for Mo. Measured with Ti alone, in other stacks: about +0.25 V for 1 nm of its oxide (Maeng et al., Applied Physics Letters 96, 082905, 2010).", "limits": "There is no silicon channel, gate metal or fixed charge, and the layer was put at the interface by hand. The potentials have no explicit long-range electrostatics. PET-MAD's energies favour large dipoles more than r²SCAN's do, so it probably exaggerates differences between layers. The slab's free faces can set its gap. The melt's height is fixed by an assumed volume for each oxide, which the added thickness mostly repeats.", "note": "This is one small glass. Its step scatters from glass to glass by 0.6 to 1.2 V, depending on the layer, so only the mean of many is a prediction. A state's shares are as the DFT code divides it among the atoms, and another division would give other shares.", "zero_of_the_shifts": "The blank only adds HfO₂ to HfO₂, which should shift nothing, yet its vacuum step lies 0.26 ± 0.05 V from that of the stack with no layer, for an unknown cause. So the zero of these shifts is unsure by about that much, and those from the blank were mostly more negative than the measured ones. This layer's mean shift is negative from the blank and positive from the stack with no layer, so the calculation doesn't show which way it moves a threshold.", "threshold_shift_of_all_cells_V": {"mean": -0.128, "standard_error": 0.061, "cells": 125, "mean_from_the_stack_with_no_layer": 0.131}, "r2SCAN": {"vacuum_step_hafnia_less_silica_eV": -1.569, "slab_gap_eV": 1.408, "highest_filled_state_shares": {"O": 0.94, "Si": 0.06, "Hf": 0.0, "Mo": 0.0, "Ti": 0.0}, "lowest_empty_state_shares": {"O": 0.42, "Si": 0.02, "Hf": 0.0, "Mo": 0.55, "Ti": 0.0}, "threshold_shift_V": -0.016, "largest_force_left_eV_per_angstrom": 0.105, "dopants": {"Mo": {"effective_coordination_number": 3.82, "oxygen_bond_angstrom": 1.757, "share_of_its_oxygens_on_Si": 0.38, "share_of_its_oxygens_on_Hf": 0.12}, "Ti": {"effective_coordination_number": 4.37, "oxygen_bond_angstrom": 1.883, "share_of_its_oxygens_on_Si": 0.23, "share_of_its_oxygens_on_Hf": 0.59}}, "Si_O_Si_bridges": 43, "oxygens_on_one_Si": 10, "O_O_bonds": 0}, "structure_from_the_learned_potentials": {"cell_angstrom": [10.5, 10.5, 29.0], "elements": "O O Si O O O O Si O O O Si O O O Si O Si Si O O O O O O O Si O Si Si O O O Si O O Si O Si O Si O O O O Si O O Si O Si O O O O Si O O Si O O Si Si O O Si Si O Si Si O O O Hf O Hf O Hf Hf Hf Hf Hf O O O O O Hf O O O O O O O Hf O Hf O Hf O Hf O O Hf O Hf O Hf O O O Hf O O O O Hf O O O O O Hf O Hf Hf O O O Hf O Hf O O O O Hf O Hf O O O O Mo Mo O O O O O O O O O Ti O O Ti O O Ti O O Ti O O Ti O Ti", "tags": "01110110011110011111010011011001010100000110011000001100011110110000110111122212122222121112121122212221112212111122212212121121121111112222212111111111111111111111111111", "positions_angstrom": [[8.967, 6.445, 8.069], [1.999, 0.029, 17.568], [0.062, 3.372, 14.009], [5.123, 6.678, 9.677], [9.405, 0.626, 7.955], [7.389, 4.01, 11.895], [9.249, 4.913, 10.22], [9.169, 3.607, 6.2], [5.308, 5.463, 5.241], [9.498, 2.092, 10.082], [7.734, 8.868, 12.413], [7.536, 7.404, 11.756], [3.514, 7.573, 11.517], [7.286, 8.563, 7.833], [1.901, 3.538, 7.482], [0.598, 1.848, 10.405], [5.048, 2.458, 12.757], [1.995, 4.287, 8.87], [0.14, 9.435, 10.184], [1.169, 8.273, 10.608], [4.008, 9.13, 7.322], [3.5, 4.84, 9.147], [6.119, 5.39, 7.674], [0.86, 5.498, 8.742], [3.198, 9.498, 9.716], [8.066, 0.914, 12.799], [3.455, 10.267, 8.317], [0.95, 1.634, 11.978], [2.631, 8.819, 11.043], [6.698, 5.622, 6.122], [3.082, 10.198, 5.16], [0.854, 0.341, 9.762], [2.336, 0.606, 7.493], [8.345, 10.229, 11.77], [7.866, 4.524, 5.775], [9.968, 4.035, 12.642], [9.377, 0.523, 6.328], [7.292, 7.122, 5.766], [1.704, 3.716, 5.879], [3.676, 7.601, 5.026], [1.979, 0.696, 5.899], [0.376, 9.532, 14.348], [6.025, 6.995, 12.116], [3.804, 6.419, 7.206], [4.608, 0.813, 8.84], [8.49, 1.301, 14.338], [7.878, 0.093, 10.262], [8.884, 2.026, 5.876], [8.414, 7.812, 8.743], [9.402, 3.874, 7.785], [4.685, 5.792, 8.397], [0.396, 0.261, 5.751], [1.498, 3.122, 9.936], [1.687, 3.4, 14.145], [2.661, 4.949, 5.316], [9.754, 5.168, 8.69], [0.123, 4.007, 5.518], [8.554, 6.289, 12.359], [8.456, 1.195, 9.157], [4.969, 3.004, 7.31], [7.748, 7.471, 10.173], [7.172, 8.71, 6.199], [8.859, 4.801, 11.769], [7.131, 1.842, 8.53], [8.358, 9.813, 5.83], [4.127, 9.036, 5.705], [3.829, 6.07, 5.623], [2.122, 2.226, 5.323], [4.739, 6.605, 11.238], [5.497, 2.112, 8.438], [5.762, 9.239, 5.533], [9.685, 8.77, 9.082], [8.447, 10.482, 15.279], [6.427, 2.618, 16.442], [2.225, 0.79, 14.833], [3.767, 9.426, 22.439], [0.266, 5.544, 23.919], [2.014, 1.589, 23.542], [5.504, 8.91, 19.604], [7.263, 4.182, 22.449], [5.492, 5.546, 19.913], [2.015, 6.841, 23.547], [9.005, 5.592, 21.967], [7.267, 7.989, 23.974], [9.003, 0.341, 21.956], [0.265, 7.987, 23.97], [3.681, 9.655, 20.331], [0.265, 4.178, 22.444], [7.246, 9.549, 20.416], [0.222, 4.183, 20.381], [6.665, 7.111, 19.307], [5.518, 8.311, 22.158], [7.319, 4.646, 20.252], [2.014, 5.591, 21.964], [8.901, 6.692, 18.03], [10.152, 8.347, 18.734], [7.262, 2.736, 23.972], [7.264, 9.428, 22.439], [9.012, 3.065, 22.155], [9.17, 5.333, 19.715], [9.014, 8.311, 22.155], [0.264, 9.426, 22.44], [7.259, 0.294, 23.913], [7.183, 1.974, 20.263], [7.01, 10.212, 16.959], [10.368, 1.57, 19.239], [9.011, 1.591, 23.541], [5.513, 3.065, 22.158], [1.99, 10.49, 19.64], [5.516, 5.593, 21.965], [5.541, 0.312, 18.851], [4.251, 3.988, 20.312], [1.058, 3.09, 18.882], [2.942, 5.606, 16.364], [3.766, 0.292, 23.912], [2.017, 3.062, 22.152], [0.265, 2.735, 23.964], [8.611, 0.684, 19.764], [5.512, 0.342, 21.954], [3.765, 7.986, 23.969], [5.094, 5.524, 17.871], [2.015, 8.312, 22.155], [2.098, 2.992, 17.001], [5.516, 6.84, 23.552], [0.143, 8.807, 16.751], [6.756, 6.895, 17.258], [5.513, 1.587, 23.542], [7.656, 1.581, 17.617], [4.072, 7.047, 20.076], [0.257, 0.294, 23.912], [5.284, 1.952, 19.935], [7.75, 8.322, 16.148], [2.126, 6.56, 19.944], [5.754, 0.86, 15.956], [0.127, 9.682, 20.254], [9.947, 4.342, 18.02], [7.262, 5.545, 23.929], [9.014, 6.842, 23.551], [3.762, 2.734, 23.971], [3.765, 4.178, 22.446], [2.012, 0.339, 21.959], [2.939, 8.494, 15.671], [3.765, 5.544, 23.921], [1.728, 8.202, 18.868], [5.62, 3.574, 11.645], [3.687, 6.826, 15.331], [8.661, 9.738, 18.323], [9.67, 6.78, 15.341], [7.492, 4.966, 16.569], [4.506, 5.02, 11.704], [5.441, 2.922, 10.03], [9.972, 4.119, 15.286], [4.348, 3.411, 15.786], [10.092, 1.778, 14.158], [9.939, 9.863, 11.629], [2.751, 2.604, 15.394], [3.343, 6.334, 13.758], [0.001, 6.822, 20.07], [1.687, 9.758, 16.032], [5.125, 2.941, 18.142], [5.443, 6.815, 15.544], [3.79, 4.241, 17.623], [5.711, 8.663, 17.598], [2.341, 4.937, 18.766], [9.274, 5.252, 16.494], [2.393, 9.826, 12.307], [2.604, 1.883, 19.55], [9.441, 8.536, 15.366], [7.635, 2.555, 14.812], [1.199, 0.311, 13.255]]}, "structure_after_r2SCAN": {"cell_angstrom": [10.5, 10.5, 29.0], "elements": "O O Si O O O O Si O O O Si O O O Si O Si Si O O O O O O O Si O Si Si O O O Si O O Si O Si O Si O O O O Si O O Si O Si O O O O Si O O Si O O Si Si O O Si Si O Si Si O O O Hf O Hf O Hf Hf Hf Hf Hf O O O O O Hf O O O O O O O Hf O Hf O Hf O Hf O O Hf O Hf O Hf O O O Hf O O O O Hf O O O O O Hf O Hf Hf O O O Hf O Hf O O O O Hf O Hf O O O O Mo Mo O O O O O O O O O Ti O O Ti O O Ti O O Ti O O Ti O Ti", "tags": "01110110011110011111010011011001010100000110011000001100011110110000110111122212122222121112121122212221112212111122212212121121121111112222212111111111111111111111111111", "positions_angstrom": [[8.967, 6.445, 8.069], [1.397, 0.342, 17.456], [-0.11, 3.517, 14.025], [5.127, 6.688, 9.669], [9.405, 0.626, 7.955], [7.324, 4.107, 11.872], [9.208, 4.938, 10.198], [9.169, 3.607, 6.2], [5.308, 5.463, 5.241], [9.464, 2.124, 10.047], [7.761, 8.943, 12.447], [7.529, 7.488, 11.759], [3.524, 7.639, 11.516], [7.286, 8.563, 7.833], [1.901, 3.538, 7.482], [0.557, 1.884, 10.391], [5.006, 2.533, 12.815], [1.995, 4.293, 8.87], [0.129, 9.47, 10.16], [1.144, 8.304, 10.606], [4.008, 9.13, 7.322], [3.487, 4.867, 9.166], [6.119, 5.39, 7.674], [0.86, 5.498, 8.742], [3.172, 9.524, 9.72], [8.003, 1.036, 12.714], [3.455, 10.267, 8.317], [0.834, 1.706, 11.984], [2.598, 8.857, 11.054], [6.698, 5.622, 6.122], [3.082, 10.198, 5.16], [0.844, 0.38, 9.754], [2.336, 0.606, 7.493], [8.326, 10.31, 11.746], [7.866, 4.524, 5.775], [9.9, 4.092, 12.588], [9.377, 0.523, 6.328], [7.292, 7.122, 5.766], [1.704, 3.716, 5.879], [3.676, 7.601, 5.026], [1.979, 0.696, 5.899], [0.049, 9.692, 14.263], [6.012, 7.11, 12.107], [3.804, 6.419, 7.206], [4.608, 0.813, 8.84], [8.272, 1.502, 14.275], [7.85, 0.114, 10.228], [8.884, 2.026, 5.876], [8.414, 7.812, 8.743], [9.402, 3.874, 7.785], [4.685, 5.792, 8.397], [0.396, 0.261, 5.751], [1.486, 3.136, 9.931], [1.506, 3.51, 14.159], [2.661, 4.949, 5.316], [9.754, 5.168, 8.69], [0.123, 4.007, 5.518], [8.537, 6.36, 12.333], [8.431, 1.22, 9.132], [4.895, 3.085, 7.421], [7.731, 7.543, 10.176], [7.172, 8.71, 6.199], [8.801, 4.872, 11.74], [7.106, 1.87, 8.506], [8.358, 9.813, 5.83], [4.127, 9.036, 5.705], [3.829, 6.07, 5.623], [2.122, 2.226, 5.323], [4.741, 6.669, 11.231], [5.468, 2.145, 8.487], [5.762, 9.239, 5.533], [9.682, 8.782, 9.062], [8.109, 10.689, 15.209], [6.059, 2.878, 16.292], [1.982, 0.852, 14.773], [3.197, 9.694, 22.262], [-0.304, 5.813, 23.742], [1.444, 1.858, 23.365], [4.954, 9.175, 19.392], [6.693, 4.45, 22.272], [5.023, 5.868, 19.749], [1.446, 7.11, 23.37], [8.435, 5.86, 21.79], [6.697, 8.258, 23.797], [8.433, 0.609, 21.779], [-0.305, 8.256, 23.793], [3.132, 9.936, 20.154], [-0.305, 4.447, 22.267], [6.674, 9.817, 20.234], [-0.334, 4.398, 20.222], [6.177, 7.383, 19.101], [4.948, 8.58, 21.981], [6.794, 4.895, 20.085], [1.444, 5.859, 21.787], [8.383, 6.872, 17.831], [9.618, 8.564, 18.574], [6.693, 3.005, 23.795], [6.695, 9.696, 22.262], [8.442, 3.334, 21.978], [8.642, 5.55, 19.533], [8.444, 8.58, 21.978], [-0.306, 9.695, 22.264], [6.69, 0.563, 23.736], [6.637, 2.192, 20.131], [6.553, 10.42, 16.762], [9.915, 1.781, 19.146], [8.441, 1.859, 23.364], [4.943, 3.333, 21.981], [1.408, 10.787, 19.512], [4.946, 5.862, 21.788], [4.997, 0.541, 18.634], [3.784, 4.247, 19.98], [0.554, 3.339, 18.738], [2.513, 5.707, 16.302], [3.196, 0.56, 23.735], [1.447, 3.33, 21.976], [-0.305, 3.003, 23.788], [8.065, 0.93, 19.556], [4.942, 0.61, 21.777], [3.196, 8.254, 23.792], [4.67, 5.732, 17.72], [1.445, 8.58, 21.978], [1.807, 3.186, 16.968], [4.947, 7.109, 23.375], [-0.371, 8.978, 16.604], [6.251, 7.114, 17.034], [4.943, 1.856, 23.365], [7.217, 1.776, 17.526], [3.55, 7.324, 19.882], [-0.313, 0.562, 23.735], [4.749, 2.157, 19.772], [7.257, 8.531, 15.921], [1.6, 6.848, 19.796], [5.37, 1.132, 15.764], [-0.444, 9.905, 20.096], [9.44, 4.53, 17.868], [6.692, 5.813, 23.752], [8.444, 7.11, 23.374], [3.192, 3.002, 23.794], [3.195, 4.446, 22.269], [1.442, 0.607, 21.782], [2.48, 8.629, 15.818], [3.195, 5.812, 23.744], [1.184, 8.465, 18.712], [5.567, 3.625, 11.68], [3.149, 6.983, 15.273], [8.138, 9.93, 18.16], [9.172, 6.98, 15.182], [7.035, 5.125, 16.336], [4.496, 5.113, 11.763], [5.417, 2.911, 10.081], [9.735, 4.376, 15.196], [4.041, 3.607, 15.661], [9.871, 1.96, 14.227], [9.915, 9.93, 11.591], [2.53, 2.683, 15.401], [2.596, 6.639, 13.722], [-0.529, 7.035, 19.894], [1.216, 9.919, 15.98], [4.736, 3.129, 17.983], [4.929, 6.96, 15.335], [3.349, 4.424, 17.672], [5.228, 8.883, 17.381], [1.802, 5.192, 18.696], [8.816, 5.45, 16.32], [2.327, 9.864, 12.31], [2.122, 2.148, 19.436], [8.981, 8.733, 15.169], [7.361, 2.734, 14.704], [1.07, 0.345, 13.189]]}, "run_times": ["melt and quench of 2 cells with the learned potential PET-MAD, 64 runs (170 atoms): 2,052 to 5,872 s each on 4 vCPUs (AMD EPYC, Intel Xeon).", "r²SCAN relaxation, 127 runs (170 atoms): 117 to 719 s each on 16 vCPUs (AMD EPYC, Intel Xeon).", "HSE06 single point, 4 runs (170 atoms): 478 to 1,026 s each on 16 vCPUs (AMD EPYC, Intel Xeon)."]}